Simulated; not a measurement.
{"formula": "CrVO4", "space_group": "Pmn2_1", "property": "orbital make-up of the electronic states", "method": {"name": "r²SCAN+U (U = 1 eV on Cr and 1 eV on V), with Löwdin's projections of the states", "program": "our DFT code", "known_error": "In our tests on eleven compounds of Cr to Ni, VASP's U, which acts on other orbitals than our DFT code's, gave the d states 1 to 9 points more of the valence edge, in one made the lowest empty state another band's, and moved the d states' centre up by up to 0.4 eV and the anion's p down by up to 0.6 in the five where those were compared, while another choice of orbitals often changes a share by 10 to 60% of itself."}, "notes": ["Our DFT code projects the states on free atoms' orbitals, made orthogonal by Löwdin's method, and our own script averages over energy, so counts and shares are approximate.", "A shell's centre is the mean energy of the middle 80% of its filled states, over all its element's atoms, and its marks are the means around their 10% and 90% points. Its count includes its share of the bonds, so a formally empty shell has one too.", "What a shell has below the lowest energy that is counted, as in the 2s bands of N, O and F, is left out, so its count can be short.", "Energies are from the valence-band top, and states are counted down to −12 eV. A shell may have gaps between its marks, so its centre is a mean and needn't be a level. Weight in a distant band can pull a mark far out, and the centre too.", "The U lowers the filled states of the shell that it acts on and raises the empty ones, so these figures depend on its size.", "The shares of the highest filled and the lowest empty state are means over any states that are degenerate with them. Those within 0.3 eV can differ, since a flatter band nearby can outweigh that state.", "The rest of the states lies in shells that aren't named, such as most elements' outer s, or in no orbital, as between the atoms. Most metals' empty p shells aren't projected on, so their neighbours' counts and shares take in part of that weight.", "The remaining notes are on the crystal's structure and ground state.", "In our tests on oxides, the gap in r²SCAN with a U missed measured ones by 0.5 eV on average, and was about as often too wide as too narrow.", "r²SCAN+U can choose the wrong magnetic order, or give one to a crystal that really has none."], "structure": {"cell": {"a": 6.36, "b": 6.509, "c": 5.766}, "sites": [["Cr", "2a", 0, 0.2399, 0], ["Cr", "2a", 0, 0.7514, 0.2477], ["V", "2a", 0, 0.2141, 0.5083], ["V", "2a", 0, 0.7241, 0.7686], ["O", "2a", 0, 0.5468, 0.9927], ["O", "2a", 0, 0.572, 0.5177], ["O", "2a", 0, 0.9407, 0.9824], ["O", "2a", 0, 0.9464, 0.5032], ["O", "4b", 0.1944, 0.247, 0.7337], ["O", "4b", 0.194, 0.2509, 0.2644]], "relaxed_in": "r²SCAN+U (U = 1 eV on Cr and 1 eV on V)", "starting_structure": "a calculated one from the Open Quantum Materials Database"}, "values": {"filled_shells": {"Cr 3d": {"electrons_per_atom": 4.0, "centre_eV": -2.88, "lower_mark_eV": -6.0, "upper_mark_eV": -0.6}, "V 3d": {"electrons_per_atom": 2.8, "centre_eV": -4.8, "lower_mark_eV": -6.5, "upper_mark_eV": -2.0}, "O 2p": {"electrons_per_atom": 4.8, "centre_eV": -4.04, "lower_mark_eV": -6.3, "upper_mark_eV": -1.8}}, "shares_within_0.3_eV_of_the_valence_band_top_percent": {"O 2p": 46, "Cr 3d": 46, "V 3d": 5, "the rest": 3}, "shares_within_0.3_eV_of_the_conduction_band_bottom_percent": {"V 3d": 70, "O 2p": 19, "Cr 3d": 8, "the rest": 3}, "shares_of_the_highest_filled_state_percent": {"O 2p": 49, "Cr 3d": 46, "V 3d": 2, "the rest": 3}, "shares_of_the_lowest_empty_state_percent": {"V 3d": 73, "O 2p": 22, "Cr 3d": 3, "the rest": 2}, "other_spins_edge_below_the_valence_band_top_eV": 1.03, "other_spins_edge_above_the_conduction_band_bottom_eV": 0.22, "top_and_bottom_have_opposite_spins": false}, "ground_state": {"method": "r²SCAN+U", "program": "our DFT code", "energy_above_hull_meV_per_atom": 44, "magnetic_order": "ferromagnetic"}, "notes_on_the_results": {"notes": ["The remaining notes are on the crystal's structure and ground state.", "The crystal's relaxation began in space group I4_1md with 12 atoms in the primitive cell, and didn't keep that symmetry.", "The crystal lies 44 meV per atom above another structure of this formula, a measured one (COD 1537316) in space group Cmcm.", "The gap depends on the magnetic order: on the k-points of the final runs in r²SCAN+U, an order with opposed spins at +5.7 meV per Cr has a gap about 0.3 eV wider than the given order's."]}, "run_times": {"this_property": ["Our DFT code, r²SCAN+U single point with density of states (48 atoms, 75 k-points, 450-point k-mesh for the density of states, spin-polarised): 12 min on 16 vCPUs (Intel Xeon)."]}}